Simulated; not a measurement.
{"formula": "Pd5In2Sn", "space_group": "I4/mmm", "property": "relaxed structure and formation energy", "method": {"name": "r²SCAN", "program": "dft", "known_error": "On alloys and other crystals with few anions or none in our tests, it missed measured formation enthalpies by 0.05 eV per atom and volumes by 1.5% on average. Its competing phases and elements may have used any of our builds. Put on one zero, their energies agreed within 0.13 meV per atom in nine of ten, but about one magnetic run in fifty ended in another state."}, "notes": ["A learned potential took the relaxation's first steps, and DFT finished it. No distortion of lower symmetry was looked for, except any that an order of spins or orbitals brings, so the crystal may be unstable against one.", "The values with spin–orbit coupling rest on a further run, with no atom moved. All the others leave it out.", "The hull is built from a list of measured and predicted phases of these elements, in the same method. Most of those were relaxed by a learned potential and then loosely by DFT, which in a few left the potential's cell as it was.", "In our tests the cohesive energies of 22 transition metals missed by 0.4 eV per atom on average, and a compound carries its elements' errors in proportion.", "The states at the Fermi level are averaged over about 0.1 eV.", "A label such as Pd1 counts that element's sites, in the structure's order.", "The formation energy is relative to fcc Pd (ferromagnetic in r²SCAN, unlike the real metal; the moments lower that metal by about 10 meV per Pd atom), tetragonal In and grey Sn.", "Our list of phases has no other structure of this formula, so none was compared.", "r²SCAN puts grey tin, the reference for Sn, about 0.1 eV per atom too far below white tin, the metal (against the real difference in Mehl et al., arXiv:2010.07168). So a metal's formation energy can be about 0.1 eV too high for each Sn atom, as our fit to measured intermetallics also finds, with a wide scatter. That changes its energy above the hull only where elemental Sn is a competing phase."], "values": {"formation_energy_eV_per_atom": -0.497, "energy_above_hull_meV_per_atom": 68, "cohesive_energy_eV_per_atom": 4.07, "band_gap_eV": 0.0, "states_at_fermi_level_per_eV_per_atom": 0.38, "unenhanced_sommerfeld_coefficient_mJ_per_K2_per_mol_of_atoms": 0.9, "density_g_per_cm3": 10.87, "volume_Å3_per_atom": 16.81, "magnetic_order": "none", "formation_energy_with_spin_orbit_eV_per_atom": -0.492, "band_gap_with_spin_orbit_eV": 0.0, "states_at_fermi_level_with_spin_orbit_per_eV_per_atom": 0.39, "dimensions_of_bonding": 3, "is_polar": false, "nearest_neighbours_Å": {"Pd–In": 2.73, "Pd–Pd": 2.8, "Pd–Sn": 2.8}, "neighbours": {"Pd1": "8 Pd at 2.80 Å, 2 In at 3.03 Å and 4 Sn at 3.26 Å", "Pd2": "4 In (2 at 2.73 and 2 at 2.87 Å), 8 Pd (2 at 2.80, 2 at 3.16 and 4 at 3.26 Å) and 2 Sn at 2.80 Å", "In": "9 Pd (4 at 2.73, 4 at 2.87 and 1 at 3.03 Å), 4 In at 3.27 Å and 1 Sn at 3.28 Å", "Sn": "12 Pd (8 at 2.80 and 4 at 3.26 Å) and 2 In at 3.28 Å"}, "lowest_mixture_of_other_formulas": [{"formula": "Pd13In9", "space_group": "P-3m1", "share_of_atoms": 0.458, "formation_energy_eV_per_atom": -0.588, "structure_is_by_analogy": true}, {"formula": "Pd2Sn", "space_group": "Pnma", "share_of_atoms": 0.375, "formation_energy_eV_per_atom": -0.528, "structure_is_from": "the Materials Project"}, {"formula": "Pd5In3", "space_group": "Pbam", "share_of_atoms": 0.167, "formation_energy_eV_per_atom": -0.579, "structure_is_from": "the Materials Project"}], "energy_above_that_mixture_meV_per_atom": 68}, "structure": {"cell": {"a": 4.615, "c": 12.628}, "sites": [["Pd", "2a", 0, 0, 0], ["Pd", "8g", 0, 0.5, 0.1249], ["In", "4e", 0, 0, 0.2403], ["Sn", "2b", 0, 0, 0.5]], "relaxed_in": "r²SCAN", "before_relaxation": {"source": "a calculated one from the Alexandria database", "space_group": "I4/mmm", "cell": {"a": 4.63, "c": 12.918}, "sites": [["Pd", "2a", 0, 0, 0], ["Pd", "8g", 0, 0.5, 0.1247], ["In", "4e", 0, 0, 0.2403], ["Sn", "2b", 0, 0, 0.5]]}}, "notes_on_the_results": {"notes": ["No lower state came from starting with parallel spins."]}, "run_times": {"relaxation_and_ground_state": ["The learned potential PET-MAD, first guess at the structure, which DFT may not use (8 atoms): 13 s on 4 vCPUs (AMD EPYC).", "r²SCAN single point, 5 runs (8 atoms): from 7 s (243 k-points, light settings) to 14 s (800 k-points) on 4 vCPUs (AMD EPYC), summing to 50 s.", "r²SCAN relaxation (8 atoms, 256 k-points, 6 steps): 14 s on 4 vCPUs (AMD EPYC).", "r²SCAN single point with band energies (8 atoms, 400 k-points, bands at 153 k-points): 21 s on 4 vCPUs (AMD EPYC).", "r²SCAN single point with density of states (8 atoms, 147 k-points, 1,176-point k-mesh for the density of states): 14 s on 4 vCPUs (AMD EPYC).", "r²SCAN+SOC single point with density of states (8 atoms, 147 k-points, 1,176-point k-mesh for the density of states): 15 s on 16 vCPUs (Intel Xeon).", "Together these used 11 vCPU-minutes."]}}